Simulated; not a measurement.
{"formula": "LiSrCeS3", "space_group": "Pnma", "property": "refractive index and optical absorption", "method": {"name": "r²SCAN by independent particles, moved to HSE06's gap, without excitons, local fields, phonons or spin–orbit coupling", "program": "dft", "known_error": "We have no test on magnets, and in our tests on 54 other crystals with direct gaps over 1.2 eV, it missed the refractive index measured below the gap by 3% on average."}, "notes": ["Spin–orbit coupling, which is left out, splits a partly filled f shell, and may change the gap and this spectrum markedly.", "The onsets share the error of HSE06's gap. We have no test on such magnets, and in our tests on 44 magnetic insulators of 3d metals HSE06 missed the measured gap by 0.7 eV on average.", "The remaining notes are on the crystal's structure and ground state.", "r²SCAN leaves the 4f electron of trivalent Ce at the Fermi level, which can make an insulator a metal. A partly filled 4f shell has several states in r²SCAN, and a calculation can end in one that is up to 0.1 eV per atom above the lowest.", "r²SCAN can choose the wrong magnetic order, or give one to a crystal that really has none."], "caution": "Some of these results are doubtful; see the notes after them.", "values": {"refractive_index_at_long_wavelengths": 2.18, "electronic_permittivity": 4.73, "refractive_index_at_589_nm": 2.25, "refractive_index_at_589_nm_by_polarisation": {"along a": 2.26, "along b": 2.24, "along c": 2.26}, "birefringence_at_long_wavelengths": 0.017, "birefringence_at_589_nm": 0.022, "abbe_number": null, "onset_of_direct_absorption_at_1_per_μm_eV": 2.81, "onset_above_band_gap_eV": 0.09, "onset_of_direct_absorption_at_10_per_μm_eV": 4.75, "direct_absorption_at_589_nm_per_μm": 0, "efficiency_of_an_ideal_solar_cell_0.5_μm_thick_by_direct_absorption_percent": 5.3}, "structure": {"cell": {"a": 11.224, "b": 4.186, "c": 11.498}, "sites": [["Li", "4c", 0.249, 0.25, 0.2114], ["Sr", "4c", 0.3211, 0.25, 0.4936], ["Ce", "4c", 0.4927, 0.25, 0.819], ["S", "4c", 0.0497, 0.25, 0.1448], ["S", "4c", 0.2263, 0.25, 0.8029], ["S", "4c", 0.3853, 0.25, 0.0566]], "relaxed_in": "r²SCAN", "starting_structure": "a calculated one from the Open Quantum Materials Database"}, "ground_state": {"method": "r²SCAN", "program": "dft", "energy_above_hull_meV_per_atom": 0, "magnetic_order": "antiferromagnetic", "kind_of_order_is_decided_in_this_method": false}, "notes_on_the_results": {"notes": ["Every transition is moved up by 1.86 eV, which makes the least direct gap 2.72 eV, as in HSE06. That is also its band gap.", "The transition across r²SCAN's least direct gap is weak: its Kane energy 2|p|²/m is 0.02 eV, as a mean over polarisations (0.02 along a, 0.00 along b and 0.04 along c). That is summed over the 4 transitions within about 0.03 eV of the lowest. The first transition at that point whose mean Kane energy is 1 eV or more lies 2.69 eV higher.", "Some polarisation reaches 1 per μm at 2.78 eV, and at 2.93 eV all of them do, a spread of 0.15 eV. By axis, it is first reached at 2.81 eV along a, 2.92 eV along b and 2.78 eV along c. In between, the strongest absorption falls back to 1.5 per μm, at 2.88 eV.", "Up to 10 eV, the mean ε₂, smoothed by 0.1 eV, has peaks of 0.38 at 3.5 eV and 9.4 at 8.4 eV.", "The mean index rises by 0.0638 from 656 to 486 nm, for an Abbe number of 19.6, which doesn't count, since the crystal absorbs at or near those wavelengths.", "Sunlight (AM1.5G) offers 3.8 mA/cm² above the band gap of 2.72 eV, of which a film 500 nm thick on a mirror, with no reflection at its front, absorbs 2.4. With only the radiative loss of a perfect absorber with that gap, a film's efficiency would be 5.3%. That is as uncertain as the absorption near the edge.", "The shift exceeds the gap that it corrects, so the strength of the absorption near the edge is uncertain. Where that absorption is strong, the index is uncertain too, even at long wavelengths. In a magnet one shift for all transitions is crude, and those within an ion's own shell, which colour many such crystals, are missing. r²SCAN misplaces the f levels of Ce, so the transitions from or to them are unreliable.", "The order of its spins splits polarisations that the given structure makes alike, so the spread of the onsets is unsure, and the birefringence may owe something to that order.", "The remaining notes are on the crystal's structure and ground state.", "The magnetic order is undecided, since the states that were compared may fill their orbitals differently.", "Beside the open 4f shell of trivalent Ce, the gap in r²SCAN usually opens at the 4f levels, and one of this size was typically a third of HSE06's in our tests."]}, "run_times": {"this_property": ["HSE06 single point with band energies, with its SCF unconverged (48 atoms, 6 k-points, bands at 6 k-points, spin-polarised): 2.9 min on 32 vCPUs (AMD EPYC).", "HSE06 single point with band energies, 2 runs (48 atoms, 6 k-points, bands at 6 k-points, spin-polarised): 37 to 44 min each on 32 vCPUs.", "PBEsol+U single point, with its SCF unconverged, 2 runs (48 atoms, 4 k-points, spin-polarised): 6.9 to 7.1 min each on 4 vCPUs (Intel Xeon).", "PBEsol+U single point (48 atoms, 4 k-points, spin-polarised): 8.5 min on 16 vCPUs (AMD EPYC).", "PBEsol+U single point (48 atoms, 4 k-points, spin-polarised): 98 s on 4 vCPUs (AMD EPYC).", "PBEsol+U search for the lowest filling of the orbitals (48 atoms, 4 k-points, spin-polarised, light settings): 7.4 min on 4 vCPUs (AMD EPYC).", "r²SCAN single point with independent-particle optics, 2 runs (48 atoms, 48 k-points, spin-polarised): 7.1 min (1 k-point for the optics, 205 empty bands) and 3.2 h (336 empty bands, k·p interpolation between the k-points) on 32 vCPUs (Intel Xeon).", "Together these used 155 vCPU-hours."]}}